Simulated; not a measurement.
{"formula": "K2CuMgCl5", "space_group": "Cmc2_1", "property": "relaxed structure and formation energy", "method": {"name": "r²SCAN+rVV10", "program": "dft"}, "notes": ["The hull is built from a list of measured and predicted phases of these elements, in the same method. Most of those were relaxed by a learned potential and then loosely by DFT, which in a few left the potential's cell as it was.", "In our tests the cohesive energies of 22 transition metals missed by 0.4 eV per atom on average, and a compound carries its elements' errors in proportion.", "A label such as K1 counts that element's sites, in the structure's order.", "The formation energy is relative to bcc K, fcc Cu, hcp Mg and Cl₂ molecules.", "Our list of phases has no other structure of this formula, so none was compared.", "r²SCAN binds monovalent Cu in halides too weakly against divalent Cu and the metal, by 0.3 to 0.5 eV for each Cu atom in our tests against measurement. So it makes the real CuCl, CuBr and CuI unstable, and halides with less Cu too stable.", "r²SCAN+rVV10 puts Cu's and Ag's filled d levels too high, so such a compound's gap is typically 1 to 2 eV too narrow, and can close."], "values": {"formation_energy_eV_per_atom": -1.905, "energy_above_hull_meV_per_atom": 21, "cohesive_energy_eV_per_atom": 3.5, "band_gap_eV": 2.6, "gap_is_direct": true, "least_direct_gap_eV": 2.6, "density_g_per_cm3": 2.67, "volume_Å3_per_atom": 23.76, "magnetic_order": "none", "dimensions_of_bonding": 3, "is_polar": true, "nearest_neighbours_Å": {"Cu–Cl": 2.21, "Mg–Cl": 2.43, "K–Cl": 3.02}, "neighbours": {"K1": "8 Cl at 3.04 to 3.74 Å [1 more Cl at 4.40 Å]", "K2": "8 Cl (7 at 3.02 to 3.23 and 1 at 3.64 Å)", "Cu": "4 Cl (1 at 2.21, 2 at 2.28 and 1 at 2.74 Å) [CuCl₄, with angles of 91, 97, 115 and 122°]", "Mg": "6 Cl at 2.43 to 2.59 Å [MgCl₆ octahedron, angles 83 to 98°]", "Cl1": "2 Cu at 2.28 Å (115° apart), 1 Mg at 2.54 Å and 2 K at 3.64 and 3.74 Å", "Cl2": "2 Mg at 2.55 Å (98° apart) and 3 K (2 at 3.15 and 1 at 3.16 Å)", "Cl3": "2 Mg at 2.59 Å, 1 Cu at 2.74 Å and 3 K (1 at 3.23 and 2 at 3.35 Å)", "Cl4": "1 Mg at 2.43 Å and 4 K (2 at 3.10 and 2 at 3.11 Å)", "Cl5": "1 Cu at 2.21 Å and 4 K (2 at 3.02 and 2 at 3.04 Å)"}, "shortest_distances_of_other_pairs_Å": {"Cu–Mg": 3.54, "K–K": 3.86, "Cu–Cu": 3.86, "Mg–Mg": 3.86, "K–Cu": 3.86, "K–Mg": 3.96}, "lowest_mixture_of_other_formulas": [{"formula": "KMgCl3", "space_group": "Pnma", "share_of_atoms": 0.494, "formation_energy_eV_per_atom": -2.292, "structure_is_from": "Alexandria"}, {"formula": "K2Cu2Cl5", "space_group": "Ima2", "share_of_atoms": 0.333, "formation_energy_eV_per_atom": -1.447, "structure_is_from": "Alexandria"}, {"formula": "K4MgCl6", "space_group": "R-3c", "share_of_atoms": 0.136, "formation_energy_eV_per_atom": -2.296, "structure_is_from": "Alexandria"}, {"formula": "Cu", "share_of_atoms": 0.037}], "energy_above_that_mixture_meV_per_atom": 21}, "structure": {"cell": {"a": 3.856, "b": 17.806, "c": 12.454}, "sites": [["K", "4a", 0, 0.1154, 0], ["K", "4a", 0, 0.1291, 0.3767], ["Cu", "4a", 0, 0.4521, 0.2491], ["Mg", "4a", 0, 0.2064, 0.6747], ["Cl", "4a", 0, 0.0646, 0.6543], ["Cl", "4a", 0, 0.2904, 0.0404], ["Cl", "4a", 0, 0.3048, 0.3121], ["Cl", "4a", 0, 0.3429, 0.6861], ["Cl", "4a", 0, 0.501, 0.4122]], "relaxed_in": "r²SCAN+rVV10", "before_relaxation": {"source": "a calculated one from the Alexandria database", "space_group": "Cmc2_1", "cell": {"a": 3.918, "b": 18.562, "c": 12.806}, "sites": [["K", "4a", 0, 0.1185, 0], ["K", "4a", 0, 0.1259, 0.3777], ["Cu", "4a", 0, 0.4436, 0.2555], ["Mg", "4a", 0, 0.2095, 0.6758], ["Cl", "4a", 0, 0.0727, 0.6629], ["Cl", "4a", 0, 0.2899, 0.0434], ["Cl", "4a", 0, 0.3001, 0.3106], ["Cl", "4a", 0, 0.3412, 0.686], ["Cl", "4a", 0, 0.4972, 0.4112]]}}, "notes_on_the_results": {"notes": ["DFT reaches this structure both by itself and after a learned potential has taken the relaxation's first steps. No distortion of lower symmetry was looked for, except any that an order of spins or orbitals brings, so the crystal may be unstable against one.", "Through its 4 Cl, Cu shares edges with 2 Mg, and corners with 2 Cu (Cu–Cl–Cu 115°). Through its 6 Cl, Mg shares edges with 2 Cu and 2 Mg. That count leaves out K.", "No moments survive from a start with parallel spins.", "The band gap is direct, at Γ."], "on_the_method": {"known_error": "On compounds with a large volume per atom in our tests, it missed measured formation enthalpies by 0.06 eV per atom and volumes by 1.7% on average. Its competing phases and elements may have used any of our builds. Put on one zero, their energies agreed within 0.13 meV per atom in nine of ten, but about one magnetic run in fifty ended in another state."}}, "run_times": {"relaxation_and_ground_state": ["The learned potential PET-MAD, first guess at the structure, which DFT may not use (18 atoms): 12 s on 4 vCPUs (AMD EPYC).", "r²SCAN+rVV10 single point, 2 runs (18 atoms, 20 k-points, spin-polarised): 52 to 53 s each on 4 vCPUs (Intel Xeon).", "r²SCAN+rVV10 single point (18 atoms, 120 k-points): 25 s on 16 vCPUs (Intel Xeon).", "r²SCAN+rVV10 relaxation, 2 runs (18 atoms, 20 k-points, 6 steps): 24 to 38 s each on 16 vCPUs (Intel Xeon).", "r²SCAN+rVV10 single point with band energies (18 atoms, 24 k-points, bands at 48 k-points): 22 s on 16 vCPUs (Intel Xeon).", "r²SCAN+rVV10 single point with band energies (18 atoms, 24 k-points, bands at 4 k-points): 35 s on 4 vCPUs (Intel Xeon).", "Together these used 39 vCPU-minutes."]}}